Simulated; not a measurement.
{"defect": "a dangling bond on Si, backed by two Si and one Ge (a centre of the Pb family)", "passivant": "F", "place": "0.9 Å into the Si₀.₅Ge₀.₅ from interface 1, strained Si₀.₅Ge₀.₅(001) under SiO₂", "stack": "SiO₂ on strained Si₀.₅Ge₀.₅(001)", "series": ["one dangling bond's passivants (at H106, a dangling bond on Si, backed by two Si and one Ge (a centre of the Pb family)) in a stack of SiO₂ on strained Si₀.₅Ge₀.₅(001), by the passivant", "F on the dangling bonds in a stack of SiO₂ on strained Si₀.₅Ge₀.₅(001)", "F, at the dangling bond that H106 leaves in a stack of SiO₂ on Si(001) (model 3), and in stacks of the same bonding, by the channel's share of Ge"], "model": "The clean cell has 208 atoms and is 10.9 × 10.9 Å in the plane. It repeats 18 Å of Si₀.₅Ge₀.₅ and 12 Å of amorphous SiO₂, with no vacuum. In the plane the Si₀.₅Ge₀.₅ has r²SCAN's lattice constant of Si (a = 5.444 Å). The alloy is ordered, but its atoms that bond to the film's anions are all Si, and so are those that bear H. Its band edges are those of a 16-atom cell, which in r²SCAN lay within 0.06 eV (about 10% of the gap) of the mean of six random 64-atom ones. The film is one small, fully bonded network of about 2.2 g/cm³, which stands in for the glass. The channel's atoms with one, two and three bonds to O number 2, 5 and 2 at interface 1, and 2, 5 and 0 at interface 2. The cell has the bonds of a model of SiO₂ on Si(001). That is one of 48 networks that were annealed by switching bonds under a model of springs, with six H atoms on chosen sorts of site. The learned potential PET-MAD relaxed the lowest, and r²SCAN chose among eight for a low energy, a clean gap, a small field in the channel and a usual density. The cell was aged until 47 anneals and pushes with PET-MAD proposed nothing that r²SCAN put 0.01 eV lower. r²SCAN then relaxed its atoms and its period. A real interface has many local structures, and this is only one. The disorder of so small a cell leaves a built-in field of about 0.5 V/nm in the film, in HSE06, which shifts its levels with depth.", "method": "Plane-wave PAW DFT in our DFT code, with waves that fade out about a cutoff of 510 eV and end at 561, the one k-point (¼, ¼, ¼) and 0.01 eV of Gaussian smearing. The meta-GGA r²SCAN and the screened hybrid HSE06 each relaxed all the atoms, at a fixed lattice. The learned potential PET-MAD, which knows no charge, relaxed 10 starts of the bare defect and 40 with the passivant, and proposed their forms. Rough neutral single points, and then the relaxed states' orbitals, suggested which charges could be stable with the Fermi level between about -1.6 and 2.5 eV on HSE06's scale below. No charge past ±4 was tried, nor past ±2 in a cell that differs from the clean one only by an O atom or an added H. r²SCAN relaxed the likeliest forms, and any that were built by rule, with the charge +1, 0 or −1 when bare and 0, −1 or −2 with the passivant. In each charge that the passivated one held, it also relaxed any new form among the lowest two that another learned potential found from those forms and 32 or more distortions. For the passivated defect that search had two rounds, whose starts and forms are counted together, repeats included. The second had more and other distortions, and handed up to twice as many forms to r²SCAN. HSE06 relaxed the lowest of them, and further starts. Each charge's lowest state was then solved again with a free spin and a search for lower electronic states. A charge counts only if it stays at the defect, and its periodic images are removed by this study's own solution of Komsa and Pasquarello's model for layered dielectrics. The single points are only of the charges that HSE06 holds. So small a cell can't show a shallow level. A layer's band edges are calculated apart, in the same functional on a k-mesh, and lined up by the potential at its inner atoms. They are the bulk material's, and lack a thin layer's confinement, though a monolayer's are those of the lone sheet. A crystal's have r²SCAN's shift from spin–orbit coupling, which nothing else has, and a glass's lie in the tails of its bands. No energy has vibrations or temperature.", "known_errors": "Against 10 measured activation energies of H₂'s reaction with dangling bonds and of the H's loss, with zero-point terms, HSE06 was 0.35 eV off on average (16% of their size). That missed our marks, but beat predicting no change between like cases. The others' mean misses were: HISS 0.36 eV (17%), r²SCAN 0.39 eV (18%). At the Si and Ge of a channel, its barriers counted from H₂ in the gas were on average 0.33 eV too low (21%), and its energies to free an H atom 0.48 eV too high (18%). Some of the measured barriers count from H₂ dissolved in the oxide, which could move that first error by 0.1 eV (6%) either way. Those are all in Si, SiGe, SiC or SiO₂, and no other material's, passivant's or step's energy was checked. r²SCAN's anharmonic X–H stretches were on average 2.6% from 12 measured ones, some of them on free surfaces. That failed our check, as it did no better between like cases than predicting no change. Against 10 measured levels of dangling bonds at Si and SiC under SiO₂, HSE06 was 0.58 eV off on average (28% of the gap). That failed our check, as it did no better between like cases than predicting no change. On Si its +1/0 levels were on average 0.31 eV too low (28%), and its 0/−1 levels 0.13 eV too high (12%). On SiC those of a C adatom over a second-layer C, which may not be the measured centre, were 2.01 eV too high (62%). Against 46 measured levels of main-group defects in bulk crystals, placed in the middle of such stacks' channels, HSE06 gave a value for 43, and was 0.13 eV off on average (7% of the gap). That missed our marks, but beat predicting no change between like cases. Against 24 measured levels of transition metals placed likewise, HSE06 was 0.18 eV off on average (13% of the gap). That passed our check. Against 9 measured levels in insulators, which are less surely assigned, HSE06 gave a value for 7, and was 0.54 eV off on average (8% of the insulator's calculated gap), mostly too low. That missed our marks, but beat predicting no change between like cases. Against 36 measured valence offsets at insulators, HSE06 was 0.73 eV off on average (36% of their size), mostly too low. That missed our marks, but beat predicting no change between like cases. HSE06's isotropic hyperfine couplings were a median of 22% from 9 measured ones. That missed our marks, but beat predicting no change between like cases. This stack's HSE06 barrier for electrons from Si₀.₅Ge₀.₅ into amorphous SiO₂, as a mean over its interfaces, is 0.70 eV (23%) under one laboratory's measurement. A 4×4 k-mesh moved r²SCAN's formation energies of seven defects by up to 0.03 eV (about 1%) in a stack on Si that is 12 Å wide, and a Si vacancy's by 0.18 eV (about 5%) in one of 11 Å. The search for forms had one round unless the method says two, and it can miss a lower one, above all in a glass. After one round, a harder search put some charge over 0.1 eV lower in r²SCAN in 18 of 70 random defects, by 0.55 eV on average (19% of those formation energies) and up to 1.3. After two, a third round did so in 8 of 50 others, by 0.47 eV on average (23% of those formation energies) and up to 1.0. A state with fewer than two unpaired electrons had our DFT code's light search for lower electronic states, and its standard one lowered none of 180 such states. In 139 defects, VASP's r²SCAN levels on the same structures differed by 0.02 eV on average (0.8% of the first layer's HSE06 gap). In 73 cases drawn at random, a wider search from another seed found a passivated form over 0.1 eV lower in r²SCAN for 21, by up to 3.44 eV (74% of its binding energy). In 69 cases, VASP's r²SCAN binding energy on the same structures differed by 0.03 eV on average (0.5%).", "notes": ["The stack was built round an H atom at this site, so a larger passivant may have less room than one that was there as the insulator grew.", "In each charge the search preferred forms in which the passivant stays as a cap on that atom. One with other bonds can be lower.", "In HSE06's charge −1 the passivant has left the defect's own atoms, and bonds to Si97.", "In HSE06's charge −2 the passivant has left the defect's own atoms, and bonds to Si97.", "The lone interstitial: In HSE06's charge +1 it brings the new bonds Si55–F209 and Si64–F209. In HSE06's charge −1 it brings the new bond Si55–F209.", "Where a charge has rebonded, that goes into its binding and reaction energies too.", "At a level outside the gap of Si₀.₅Ge₀.₅, one of the two charges would in time give its carrier to those bands. It stays at the defect here, since this thin cell's gap is wider or its own atoms hold it.", "With the passivant: In HSE06's charge −1 and −2 every held start rebonded, so that the defect left the site at which it was made, or spread into the glass. A level to a charge that stayed includes that rearrangement, which needn't be undone when the carrier returns.", "With the passivant: In HSE06's charge −1 and −2 the defect's rebonding has left Si102 short of a bond, about 5 Å away and 1.1 Å into the Si₀.₅Ge₀.₅ from interface 1, strained Si₀.₅Ge₀.₅(001) under SiO₂. A carrier on such an atom counts as staying at the defect, but the place given and the model of the images don't follow it there. ", "With the passivant: In charge −2 it lies 0.1 Å into the amorphous SiO₂ from interface 1, strained Si₀.₅Ge₀.₅(001) under SiO₂."], "conventions": "Edges, levels and orbitals count from each functional's own valence edge of Si₀.₅Ge₀.₅, where that layer comes nearest to the bare defect, though a lone interstitial inside that layer counts from the edge at its own place. A built-in field makes that edge vary with depth, which moves any energy that changes the charge. A binding energy is what it takes to remove the passivant, and a reaction energy is negative where passivation gives energy off. An energy at an edge or at mid-gap has the Fermi level there in Si₀.₅Ge₀.₅, and each defect in its lowest held charge. Atoms keep their numbers in the clean stack, added ones follow those, and z runs across the layers. Each near atom is at its periodic image nearest the defect, so a bond may cross the cell's edge. An IAO charge is an atom's charge in our DFT code's intrinsic atomic orbitals.", "band_edges_eV": {"HSE06": {"Si₀.₅Ge₀.₅": {"valence": 0.0, "conduction": 0.74}, "amorphous SiO₂": {"valence": -3.99, "conduction": 3.48}}, "HISS": {"Si₀.₅Ge₀.₅": {"valence": 0.0}, "amorphous SiO₂": {"valence": -4.53, "conduction": 4.01}}, "TASK": {"Si₀.₅Ge₀.₅": {"valence": 0.0, "conduction": 0.72}, "amorphous SiO₂": {"valence": -3.8, "conduction": 4.69}}, "r²SCAN": {"Si₀.₅Ge₀.₅": {"valence": 0.0, "conduction": 0.42}, "amorphous SiO₂": {"valence": -3.37, "conduction": 2.99}}, "G₀W₀ from HSE06, in the bulk crystal, on HSE06's scale, with no like correction to the defect's levels": {"known_error": "G₀W₀'s edges aren't shown to be better than the hybrids'. It has no vertex terms or vibrations, its gap of Si is 1.41 eV, or 26% over the 1.12 measured at room temperature, and a start from r²SCAN made seven crystals' gaps 6 to 15% narrower.", "Si₀.₅Ge₀.₅": {"valence": -0.55, "conduction": 0.43}}}, "binding_energy_eV": {"against a free F atom": {"with both in charge 0": {"HSE06": 5.61, "HISS": 5.73, "r²SCAN": 5.75}, "with both in charge −1": {"HSE06": 3.62, "HISS": 3.72, "r²SCAN": 3.93}, "at the valence edge": {"HSE06": 5.61, "HISS": 5.73, "r²SCAN": 5.75}, "at mid-gap": {"HSE06": 5.55, "HISS": 5.73, "r²SCAN": 5.64}, "at the conduction edge": {"HSE06": 5.18, "HISS": 5.37, "r²SCAN": 5.43}}, "against interstitial F, as found at one place 8.4 Å into the Si₀.₅Ge₀.₅": {"at the valence edge, where HSE06 gives that the charge +1": {"HSE06": 2.76, "r²SCAN": 2.87}, "at mid-gap, where HSE06 gives that the charge −1": {"HSE06": 3.04, "r²SCAN": 2.82}, "at the conduction edge, where HSE06 gives that the charge −1": {"HSE06": 2.31, "r²SCAN": 2.4}}}, "reaction_energy_at_mid-gap_eV": {"exchanging atoms with F₂ molecules": {"HSE06": -4.77, "HISS": -5.08, "r²SCAN": -4.78}, "from HF, giving off 1/2 H₂": {"HSE06": -1.87, "HISS": -2.04, "r²SCAN": -1.97}}, "effect on the gap of Si₀.₅Ge₀.₅": {"bare, it has a deep level in the gap; with the passivant, it is neutral across the gap": ["HSE06", "HISS", "TASK", "r²SCAN"]}, "lowest_held_charges_as_the_Fermi_level_rises_through_that_gap": {"bare": {"HSE06": ["0", "−1"], "HISS": ["0", "−1"], "TASK": ["0", "−1"], "r²SCAN": ["0", "−1"]}, "passivated": {"HSE06": ["0"], "HISS": ["0"], "TASK": ["0"], "r²SCAN": ["0"]}}, "charge_transition_levels_eV": {"bare": {"+1/0": {"HSE06": -0.37, "HISS": -0.34, "TASK": -0.56}, "0/−1": {"HSE06": 0.3, "HISS": 0.62, "TASK": 0.09, "r²SCAN": 0.1}}, "passivated": {"0/−1, which are never the lowest together in HSE06": {"HSE06": 2.3, "HISS": 2.63, "TASK": 2.25, "r²SCAN": 1.91}, "0/−2": {"HSE06": 1.64, "HISS": 1.98, "TASK": 1.59, "r²SCAN": 1.25}}}, "agreement_of_the_functionals": {"spread_of_the_binding_energy_at_mid-gap": "0.18 eV, or 3% of HSE06's binding energy", "all_give_the_reaction_with_the_elements_one_sign": true}, "bare_at_mid-gap_in_HSE06": [{"charge": "−1", "net_spin_moment_mu_B": 0, "atoms": [{"atom": "Si100", "bonds_angstrom": {"Si105": 2.309, "Si92": 2.338, "Ge93": 2.435}, "bond_angles_degrees": [90.0, 100.4, 102.4], "iao_charge": -0.28, "iao_charge_in_the_clean_stack": 0.06}], "largest_move_of_a_host_atom_angstrom": {"within 5 Å": 0.42, "beyond": 0.05}, "localised_orbitals": [{"eV": -0.02, "spin": "both", "filling": 1.0, "share_on_the_near_atoms": 0.61, "largest_shares": {"Si100": 0.31, "Si105": 0.06, "Ge103": 0.05}}], "included_correction_for_periodic_images_eV": 0.05}], "passivated_in_HSE06": [{"charge": "0", "net_spin_moment_mu_B": 0, "atoms": [{"atom": "F209", "bonds_angstrom": {"Si100": 1.612}, "iao_charge": -0.54}, {"atom": "Si100", "bonds_angstrom": {"F209": 1.612, "Si105": 2.302, "Si92": 2.321, "Ge93": 2.397}, "bond_angles_degrees": [100.6, 108.1, 108.3, 110.5, 112.4, 116.4], "iao_charge": 0.6, "iao_charge_in_the_clean_stack": 0.06}], "new_bonds_angstrom": {"Si100–F209": 1.61}, "largest_move_of_a_host_atom_angstrom": {"within 5 Å": 0.07, "beyond": 0.03}, "included_correction_for_periodic_images_eV": 0.0, "near_atoms_angstrom": {"F209": [-0.49, 0.5, 0.39], "Si100": [0.49, -0.5, -0.39], "Si105": [1.85, -1.53, 1.15], "Si92": [-0.71, -1.9, -1.8], "Ge93": [2.11, 0.82, -1.58], "O174": [2.42, -0.22, 1.98], "O107": [-2.47, 1.75, -1.21], "O200": [1.29, -2.56, 2.31], "O108": [-1.24, 3.5, -0.06], "Ge82": [0.65, 2.22, -2.93], "Si83": [-2.05, -0.61, -3.2], "Si99": [-1.69, -3.49, -0.38], "Si97": [-2.72, 2.84, -0.05], "Si89": [-3.47, 0.67, -1.91], "O197": [-3.21, 2.06, 1.28], "O172": [1.15, 1.61, 3.54], "Si90": [-0.51, 3.82, -1.55], "Ge103": [3.45, -2.89, 0.01], "O192": [-2.8, 0.73, 3.48]}}, {"charge": "−1", "net_spin_moment_mu_B": 1, "atoms": [{"atom": "F209", "bonds_angstrom": {"Si97": 1.588}, "iao_charge": -0.54}, {"atom": "Si100", "bonds_angstrom": {"Si105": 2.286, "Si92": 2.295, "Ge93": 2.375}, "bond_angles_degrees": [101.8, 116.6, 117.6], "iao_charge": -0.05, "iao_charge_in_the_clean_stack": 0.06}, {"atom": "Si97", "bonds_angstrom": {"F209": 1.588, "O107": 1.597, "O108": 1.603, "O197": 1.617}, "bond_angles_degrees": [103.3, 104.8, 105.2, 109.0, 110.8, 123.0], "iao_charge": 1.84, "iao_charge_in_the_clean_stack": 1.45}, {"atom": "Si102", "bonds_angstrom": {"H109": 1.495, "Si94": 2.305, "Ge91": 2.364}, "bond_angles_degrees": [103.3, 105.1, 107.7], "iao_charge": -0.16, "iao_charge_in_the_clean_stack": 0.01}], "new_bonds_angstrom": {"Si97–F209": 1.59}, "broken_bonds_angstrom": {"Si97–Si102": 3.25}, "largest_move_of_a_host_atom_angstrom": {"within 5 Å": 1.23, "beyond": 0.24}, "hirshfeld_spins": {"Si100": 0.53}, "hyperfine_couplings_MHz": [{"atom": "Si100", "isotope": "Si-29", "isotropic": -302.0, "principal_values": [-441.5, -232.9, -231.4]}, {"atom": "F209", "isotope": "F-19", "isotropic": 144.7, "principal_values": [119.2, 119.5, 195.6]}, {"atom": "Si105", "isotope": "Si-29", "isotropic": 25.3, "principal_values": [17.2, 28.4, 30.4]}, {"atom": "Ge103", "isotope": "Ge-73", "isotropic": -15.5, "principal_values": [-19.8, -13.7, -13.1]}], "localised_orbitals": [{"eV": -0.14, "spin": "up", "filling": 1.0, "share_on_the_near_atoms": 0.4, "largest_shares": {"Si100": 0.23, "Si102": 0.1, "Ge84": 0.04}}], "included_correction_for_periodic_images_eV": 0.01}, {"charge": "−2", "net_spin_moment_mu_B": 0, "atoms": [{"atom": "F209", "bonds_angstrom": {"Si97": 1.589}, "iao_charge": -0.54}, {"atom": "Si100", "bonds_angstrom": {"Si105": 2.285, "Si92": 2.314, "Ge93": 2.4}, "bond_angles_degrees": [94.5, 105.1, 107.4], "iao_charge": -0.29, "iao_charge_in_the_clean_stack": 0.06}, {"atom": "Si97", "bonds_angstrom": {"F209": 1.589, "O107": 1.595, "O108": 1.609, "O197": 1.632}, "bond_angles_degrees": [99.4, 101.9, 104.4, 109.1, 114.1, 127.9], "iao_charge": 1.82, "iao_charge_in_the_clean_stack": 1.45}, {"atom": "Si102", "bonds_angstrom": {"H109": 1.491, "Si94": 2.303, "Ge91": 2.362}, "bond_angles_degrees": [103.1, 107.3, 108.1], "iao_charge": -0.16, "iao_charge_in_the_clean_stack": 0.01}], "new_bonds_angstrom": {"Si97–F209": 1.59}, "broken_bonds_angstrom": {"Si97–Si102": 3.13}, "largest_move_of_a_host_atom_angstrom": {"within 5 Å": 1.04, "beyond": 0.16}, "localised_orbitals": [{"eV": 0.4, "spin": "both", "filling": 1.0, "share_on_the_near_atoms": 0.37, "largest_shares": {"Si102": 0.21, "Si100": 0.18, "Si94": 0.04}}, {"eV": 0.82, "spin": "both", "filling": 1.0, "share_on_the_near_atoms": 0.41, "largest_shares": {"Si100": 0.21, "Si102": 0.17, "Si105": 0.04, "Si94": 0.03}}], "included_correction_for_periodic_images_eV": 0.08}], "higher_forms_with_the_passivant": {"charge 0": {"r²SCAN": [{"eV_higher": 0.56, "net_spin_moment_mu_B": 0, "new_bonds_angstrom": {"Si83–O107": 1.63, "Si89–Si97": 2.28, "Si100–F209": 1.61}, "broken_bonds_angstrom": {"Si83–Si89": 3.07, "Si97–O107": 3.17}}, {"eV_higher": 0.83, "net_spin_moment_mu_B": 0, "new_bonds_angstrom": {"Si90–Si97": 2.36, "Si98–O108": 1.61, "Si100–F209": 1.62}, "broken_bonds_angstrom": {"Si90–Si98": 2.99, "Si97–O108": 3.36}}]}}, "run_times": ["r²SCAN relaxation in our DFT code, 51 runs (207 to 209 atoms): 57 to 904 s each on 16 vCPUs (AMD EPYC, AMD EPYC 9755, Intel Xeon, Intel Xeon 6975P-C, Intel Xeon Platinum 8259CL).", "search of the defect's forms with the learned potential PET-MAD, 5 runs (207 to 209 atoms): 130 to 326 s each on 16 vCPUs (AMD EPYC, Intel Xeon).", "r²SCAN single point with a search for lower states in our DFT code, 12 runs (207 to 209 atoms): 113 to 1,089 s each on 16 vCPUs (AMD EPYC, AMD EPYC 9755, Intel Xeon, Intel Xeon 6975P-C).", "r²SCAN rough single points on the proposed forms in our DFT code, 7 runs (207 to 209 atoms): 35 to 231 s each on 16 vCPUs (AMD EPYC, Intel Xeon, Intel Xeon 6975P-C).", "HSE06 relaxation in our DFT code, 11 runs (208 to 209 atoms): 239 to 5,089 s each on 16 vCPUs (AMD EPYC, AMD EPYC 9755, Intel Xeon, Intel Xeon 6975P-C).", "HSE06 single point with a search for lower states in our DFT code, 3 runs (207 to 208 atoms): 31 to 33 s each on one H200.", "HSE06 relaxation in our DFT code, 2 runs (207 atoms): 13 to 28 s each on one H200.", "HSE06 relaxation in our DFT code (207 atoms): 24 s on one H100.", "HSE06 single point with a search for lower states in our DFT code (207 atoms): 40 s on one H100.", "HISS single point with a search for lower states in our DFT code, 3 runs (207 atoms): 61 to 65 s each on one H200.", "HISS single point with a search for lower states in our DFT code (208 atoms): 64 s on one H100.", "TASK single point with a search for lower states in our DFT code, 7 runs (207 to 208 atoms): 99 to 508 s each on 16 vCPUs (AMD EPYC, Intel Xeon).", "relaxations with a learned potential, and not DFT, 12 runs (208 to 209 atoms): 6 to 16 s each on one shared H100.", "HSE06 single point with a search for lower states in our DFT code, 6 runs (208 to 209 atoms): 491 to 1,014 s each on 32 vCPUs (AMD EPYC, Intel Xeon).", "HISS single point with a search for lower states in our DFT code, 3 runs (208 atoms): 479 to 618 s each on 32 vCPUs (AMD EPYC)."]}